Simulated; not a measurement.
{"formula": "MgHf3Zn4", "space_group": "Pmmm", "property": "orbital make-up of the electronic states", "method": {"name": "r²SCAN, with Löwdin's projections of the states", "program": "our DFT code", "known_error": "In our tests on 61 crystals, our DFT code and VASP agreed within 0.05 eV on a centre and 1 point on a share nine times in ten, but another choice of orbitals often changes a share by 10 to 60% of itself, and typically moves a centre by 0.1 eV, or by 0.3 for an early metal's d and 0.7 for a metal's p."}, "notes": ["Our DFT code projects the states on free atoms' orbitals, made orthogonal by Löwdin's method, and our own script averages over energy, so counts and shares are approximate.", "A shell's centre is the mean energy of the middle 80% of its filled states, over all its element's atoms, and its marks are the means around their 10% and 90% points. Its count includes its share of the bonds, so a formally empty shell has one too.", "In our tests against measurement (in arXiv:1505.05245 and arXiv:2007.11150), r²SCAN put the d states of Zn and Cd 1.6 to 3.2 eV too high.", "Energies are from the Fermi level, and states are counted down to −17 eV. A shell may have gaps between its marks, so its centre is a mean and needn't be a level. Weight in a distant band can pull a mark far out, and the centre too.", "Densities of states are of both spins, and are converged to about 5%, except beside narrow peaks and in dips. Those at the Fermi level are averaged over about 0.1 eV, so beside a steep edge they take in its tail.", "The rest of the states lies in shells that aren't named, such as most elements' outer s, or in no orbital, as between the atoms. Most metals' empty p shells aren't projected on, so their neighbours' counts and shares take in part of that weight.", "These states are calculated without spin–orbit coupling, which would split Hf 5d."], "structure": {"cell": {"a": 3.367, "b": 4.544, "c": 9.162}, "sites": [["Mg", "1a", 0, 0, 0], ["Hf", "1c", 0, 0, 0.5], ["Hf", "2r", 0, 0.5, 0.2483], ["Zn", "1f", 0.5, 0.5, 0], ["Zn", "1h", 0.5, 0.5, 0.5], ["Zn", "2s", 0.5, 0, 0.2463]], "relaxed_in": "r²SCAN", "starting_structure": "a calculated one from the Alexandria database"}, "values": {"filled_shells": {"Hf 5d": {"electrons_per_atom": 3.7, "centre_eV": -2.03, "lower_mark_eV": -5.6, "upper_mark_eV": -0.4}, "Zn 3d": {"electrons_per_atom": 9.9, "centre_eV": -7.51, "lower_mark_eV": -7.7, "upper_mark_eV": -7.3}}, "states_at_the_fermi_level_per_eV_per_atom": 0.51, "mean_states_per_eV_per_atom_in_ranges_from_the_fermi_level": {"−1.5 to 0 eV": 0.58, "−0.3 to 0 eV": 0.41, "0 to 0.3 eV": 0.45, "0 to 1.5 eV": 0.53}, "shares_at_the_fermi_level_percent": {"Hf 5d": 80, "Zn 3d": 2, "the rest": 19}, "states_at_the_fermi_level_per_eV_per_atom_of_its_element": {"Hf 5d": 1.09, "Zn 3d": 0.017}}, "ground_state": {"method": "r²SCAN", "program": "our DFT code", "energy_above_hull_meV_per_atom": 39, "magnetic_order": "none"}, "notes_on_the_results": {"notes": ["Within 1.5 eV of the Fermi level the density of states, per eV and atom and averaged over about 0.1 eV, is highest (0.74) at +1.05 eV. Within 1.5 eV of the Fermi level it is lowest (0.37) at +0.30 eV."]}, "run_times": {"this_property": ["Our DFT code, r²SCAN single point with density of states (8 atoms, 352 k-points, 2,100-point k-mesh for the density of states): 15 s on 16 vCPUs (AMD EPYC)."]}}